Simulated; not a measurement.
{"formula": "Sr5Pt2Ag2", "space_group": "Cmce", "property": "relaxed structure and formation energy", "method": {"name": "r²SCAN", "program": "our DFT code", "known_error": "On alloys and other crystals with few anions or none in our tests, it missed measured formation enthalpies by 0.05 eV per atom and volumes by 1.5% on average. Its competing phases and elements may have used any of our builds. Put on one zero, their energies agreed within 0.13 meV per atom in nine of ten, but about one magnetic run in fifty ended in another state."}, "notes": ["A learned potential took the relaxation's first steps, and DFT finished it. No distortion of lower symmetry was looked for, except any that an order of spins or orbitals brings, so the crystal may be unstable against one.", "The values with spin–orbit coupling rest on a further run, with no atom moved. All the others leave it out. In our tests on six compounds, our DFT code and VASP differed by 0.01 eV per atom on average in the coupling's effect on the formation energy.", "The hull is built from a list of measured and predicted phases of these elements, in the same method. Most of those were relaxed by a learned potential and then loosely by DFT, which in a few left the potential's cell as it was.", "In our tests the cohesive energies of 22 transition metals missed by 0.4 eV per atom on average, and a compound carries its elements' errors in proportion.", "The states at the Fermi level are averaged over about 0.1 eV.", "A label such as Sr1 counts that element's sites, in the structure's order.", "The formation energy is relative to fcc Sr (ferromagnetic in r²SCAN, unlike the real metal; the moments lower that metal by about 8 meV per Sr atom), fcc Pt and fcc Ag.", "Our list of phases has no other structure of this formula, so none was compared."], "values": {"formation_energy_eV_per_atom": -0.539, "energy_above_hull_meV_per_atom": 38, "cohesive_energy_eV_per_atom": 3.44, "band_gap_eV": 0.0, "states_at_fermi_level_per_eV_per_atom": 0.46, "unenhanced_sommerfeld_coefficient_mJ_per_K2_per_mol_of_atoms": 1.09, "density_g_per_cm3": 6.31, "volume_Å3_per_atom": 30.55, "magnetic_order": "none", "formation_energy_with_spin_orbit_eV_per_atom": -0.512, "band_gap_with_spin_orbit_eV": 0.0, "states_at_fermi_level_with_spin_orbit_per_eV_per_atom": 0.47, "dimensions_of_bonding": 3, "is_polar": false, "nearest_neighbours_Å": {"Pt–Pt": 2.84, "Sr–Pt": 3.2, "Sr–Ag": 3.3}, "neighbours": {"Sr1": "4 Pt at 3.26 Å, 2 Ag at 3.38 Å and 8 Sr (4 at 3.69 and 4 at 3.71 Å)", "Sr2": "3 Pt (2 at 3.20 and 1 at 3.21 Å), 3 Ag (1 at 3.30 and 2 at 3.33 Å) and 2 Sr at 3.69 and 3.71 Å", "Pt": "1 Pt at 2.84 Å and 8 Sr (4 at 3.20, 2 at 3.21 and 2 at 3.26 Å)", "Ag": "7 Sr (2 at 3.30, 4 at 3.33 and 1 at 3.38 Å)"}, "lowest_mixture_of_other_formulas": [{"formula": "Sr3Pt2", "space_group": "R-3", "share_of_atoms": 0.556, "formation_energy_eV_per_atom": -0.808, "structure_is_from": "the Materials Project"}, {"formula": "SrAg", "space_group": "Pnma", "share_of_atoms": 0.444, "formation_energy_eV_per_atom": -0.289, "structure_is_from": "the Materials Project"}], "energy_above_that_mixture_meV_per_atom": 38}, "structure": {"cell": {"a": 16.303, "b": 8.21, "c": 8.217}, "sites": [["Sr", "4a", 0, 0, 0], ["Sr", "16g", 0.1282, 0.1709, 0.3315], ["Pt", "8f", 0, 0.1218, 0.6225], ["Ag", "8d", 0.2076, 0, 0]], "relaxed_in": "r²SCAN", "before_relaxation": {"source": "a calculated one from the Alexandria database", "space_group": "Cmce", "cell": {"a": 16.391, "b": 8.277, "c": 8.272}, "sites": [["Sr", "4a", 0, 0, 0], ["Sr", "16g", 0.1274, 0.1705, 0.3322], ["Pt", "8f", 0, 0.123, 0.6238], ["Ag", "8d", 0.2076, 0, 0]]}}, "notes_on_the_results": {"notes": ["No lower state came from starting with parallel spins."]}, "run_times": {"relaxation_and_ground_state": ["The learned potential PET-MAD, first guess at the structure, which DFT may not use (18 atoms): 9 s on 4 vCPUs (Intel Xeon).", "Our DFT code, r²SCAN single point, 2 runs (18 atoms): 24 s (16 k-points, spin-polarised) and 25 s (72 k-points, light settings) on 4 vCPUs (Intel Xeon).", "Our DFT code, r²SCAN single point, 3 runs (18 atoms): from 10 s (72 k-points, spin-polarised, light settings) to 19 s (162 k-points) on 16 vCPUs, summing to 40 s.", "Our DFT code, r²SCAN relaxation (18 atoms, 90 k-points, 4 steps): 23 s on 16 vCPUs (Intel Xeon).", "Our DFT code, r²SCAN single point with band energies (18 atoms, 90 k-points, bands at 83 k-points): 34 s on 16 vCPUs (Intel Xeon).", "Our DFT code, r²SCAN single point with density of states (18 atoms, 36 k-points, 288-point k-mesh for the density of states): 29 s on 16 vCPUs (Intel Xeon).", "Our DFT code, r²SCAN+SOC single point with density of states (18 atoms, 36 k-points, 288-point k-mesh for the density of states): 81 s on 16 vCPUs (Intel Xeon).", "Together these used 59 vCPU-minutes."]}}